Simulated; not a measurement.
{"formula": "AgScO2", "space_group": "R-3m", "property": "point defect", "of": {"defect": "Sc vacancy"}, "method": {"name": "HSE06 supercell at one k-point, with the atoms held where r²SCAN left them after a search in PBEsol, and corrected for its size", "program": "VASP 6.6.1, with our DFT code for the band gap and the permittivities, and pydefect 0.10.1 for the correction", "known_error": "This sort of defect wasn't checked systematically, but donors' levels deeper than 0.1 eV were 0.3 eV from measured ones on average, and anion vacancies' 0.5 eV; it binds localised holes less deeply than our study in r²SCAN, by up to 2 eV in the widest gaps."}, "notes": ["Charges from +1 to −3 were calculated, in a supercell of 64 atoms whose images lie 9.7 Å apart. There, at one mean-value k-point, away from Γ, VASP relaxed 30 defect structures with PBEsol, and then, with r²SCAN, the best at each charge that the defect held. A relaxation stops, often at its first step in the second functional, once it is predicted to gain under 4 meV more in the first or 8 meV in the second, and that gain is counted. One that runs out of steps may have up to 50 meV left. The size correction (after Kumagai and Oba) uses a static permittivity of 8.4 to 14.1 by axis.", "At a charge of −1 or above, the vacancy's holes can bond the anions around it in many ways. So further starting structures brought those anions together, or moved one towards the empty site. The most promising new structures, if any, were also relaxed in r²SCAN, and count where it finds them clearly lower. A still lower one isn't ruled out.", "The remaining notes are on the crystal's structure and ground state.", "r²SCAN puts Cu's and Ag's filled d levels too high, so such a compound's gap is typically 0.8 to 1.5 eV too narrow, and can close."], "caution": "Some of these results are doubtful; see the notes after them.", "structure": {"cell": {"a": 3.204, "c": 18.604}, "sites": [["Ag", "3a", 0, 0, 0], ["Sc", "3b", 0, 0, 0.5], ["O", "6c", 0, 0, 0.1116]], "relaxed_in": "r²SCAN", "starting_structure": "a calculated one from the Materials Project"}, "values": {"host_band_gap_eV": 3.51, "stable_charges": null, "transition_levels": [{"charges": "0/-1", "above_valence_band_eV": null, "below_conduction_band_eV": null}, {"charges": "-1/-2", "above_valence_band_eV": null, "below_conduction_band_eV": null}, {"charges": "-2/-3", "above_valence_band_eV": 0.83, "below_conduction_band_eV": 2.68}]}, "ground_state": {"method": "r²SCAN", "program": "our DFT code", "energy_above_hull_meV_per_atom": 0, "magnetic_order": "none"}, "notes_on_the_results": {"notes": ["VASP then ran HSE06 on three of the defect's structures and on the perfect cell, with the atoms held. Those are the states that were stable in r²SCAN or might become so, and the hybrid hasn't tested any other charge. The valence-band top is the perfect cell's highest level, moved by r²SCAN's step from its k-point to the true top, and the gap of 3.5 eV is HSE06's by our DFT code.", "As the Fermi level rises through the gap, the defect's charge seems to go from 0 to −1, then −2, then −3. (0/−1) isn't settled: at a charge of 0, a further hole may well be held like the one before it, but this method can't show by how much. (−1/−2) isn't settled: at a charge of −1, a further hole may well be held like the one before it, but this method can't show by how much. (−2/−3) lies 0.83 eV above the valence-band top and 2.68 eV below the conduction-band bottom. It isn't known whether the defect can turn positive.", "Counting from the valence-band top, the study from r²SCAN's energies, in the same gap, has (0/−1) not settled; (−1/−2) not settled; (−2/−3) at 0.95 eV. That study's energy at a charge of −2 isn't plain r²SCAN's, whose self-interaction tends to spread a carrier. The trapped hole's energy is taken from its orbital, as calculated in the same structure without that carrier. Not all of that study's levels are settled.", "At a charge of −3, its 6 nearest O (at first 2.11 Å away) move about 0.25 Å outwards. At a charge of −2, with one unpaired electron and 60% of the atoms' spin on one O, its 6 nearest O (at first 2.11 Å away) move about 0.25 Å outwards.", "With self-interaction taken out, the study in r²SCAN traps a hole 0.95 eV from the valence-band top, at a charge of −2. Methods can differ by half an eV or more on such a carrier, even on one structure.", "The study in r²SCAN has these doubts, which the hybrid hasn't tested. With the Fermi level at the valence-band top, Ag on Sc's site and a distant vacancy of Ag together cost 3.0 eV less, so there this vacancy may turn into such a pair.", "HSE06 often makes so wide a gap too narrow, by a few tenths of an eV or, in the widest, by over 2 eV, so levels may lie further from one edge or both than is given, and one just inside the true gap may be missed."]}, "run_times": {"this_property": ["Our DFT code, r²SCAN single point (4 atoms, 196 k-points): 5 s on 4 vCPUs (AMD EPYC).", "Our DFT code, HSE06 single point with band energies, 2 runs (4 atoms, 196 k-points): 13 s (bands at 1 k-point) and 21 s (bands at 2 k-points) on 16 vCPUs (AMD EPYC).", "Our DFT code, r²SCAN single point with band energies (4 atoms, 432 k-points, bands at 4 k-points): 6 s on 4 vCPUs (AMD EPYC).", "Our DFT code, r²SCAN DFPT Γ-point phonons, permittivity and Born charges with their ground state (4 atoms, 196 k-points, further k-points of its own for the field's response): 20 s on 4 vCPUs (AMD EPYC).", "pydefect, finite-size charge corrections, 40 runs: 2 to 6 s each on 4 vCPUs, summing to 1.8 min.", "Its runs, timed or not, include those on the perfect crystal, and the semilocal search for the defect's structures."]}}